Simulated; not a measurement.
{"series": "A free film of polar orthorhombic (Pca2₁) HfO2 with (001) faces, 6 layers of cations thick, at its crystal's own lattice, with 4 × (H2O taken up) on each face of the cell", "what_changes": "what cancels the polarisation's bound charge", "about": "These values are gathered from the members' own records, and the series may have further members that aren't given here. A pair of members is compared in the methods that have both. The methods disagree on it if two put it in opposite orders, each by more than any stated margin, and it's otherwise too close to tell if one is within that margin. Signs are counted likewise. A percentage is null where the mean size is within the margin. Agreement between methods doesn't show that they're right.", "quantities": [{"quantity": "the film's energy over the compound's usual crystal, against free H2O at 0 K, in meV per cation", "methods_and_checks": [{"for": ["nothing"], "about": "Single points, in VASP unless another code is named, on r²SCAN+rVV10 structures that the learned potential PET-MAD searched, at 0 K with static nuclei. One-shot HSE06 is HSE06's energy and levels on r²SCAN+rVV10's orbitals, without self-consistency. r²SCAN+rVV10's adsorption energies of water, with no vibrations, against 10 heats measured on oxides' powders: 39% off on average (our mark is 25%), and 10 are too large in size; the changes between them are 59% off (mark 50%), and 26 of 33 go the right way. This missed our marks. r²SCAN+rVV10's adsorption energies of water and ammonia, with no vibrations, against 6 from thermal desorption off single faces of TiO2 and MgO: 24% off on average (our mark is 25%), and 5 are too large in size; the changes between them are 40% off (mark 50%), and 6 of 6 go the right way. This met our marks. r²SCAN+rVV10's surface energies with water, against 7 measured on powders: 62% off on average (our mark is 25%), and 0 are too large in size; the changes between them are 92% off (mark 50%), and 13 of 17 go the right way. This missed our marks. A search with twice the effort, from another seed, found a lower form, by over 0.02 J/m², in 3 of 34 films with an ending or moved ions that keep their phase. The largest gain was 0.09 J/m², or 8% of their mean surface energy. The records give the forms so found, but a film with no such start may have missed as much."}, {"for": ["1 × (H⁺ taken off on the polarisation's positive face and H⁺ added on its negative one)"], "about": "Single points, in VASP unless another code is named, on r²SCAN+rVV10 structures that the learned potential PET-MAD searched, at 0 K with static nuclei. One-shot HSE06 is HSE06's energy and levels on r²SCAN+rVV10's orbitals, without self-consistency. It hasn't been checked against measurements. A search with twice the effort, from another seed, found a lower form, by over 0.02 J/m², in 3 of 34 films with an ending or moved ions that keep their phase. The largest gain was 0.09 J/m², or 8% of their mean surface energy. The records give the forms so found, but a film with no such start may have missed as much."}], "members": [{"member": "nothing", "note": "It has left its phase, as it was cut, and its middle fits the monoclinic (P2₁/c) crystal. Some of its molecules are on no cation, and its levels depend on how those are turned, so they aren't compared.", "r²SCAN+rVV10": -243.5, "r²SCAN": -212.0, "PBEsol": -245.1, "LDA": -456.6, "one-shot HSE06": -145.4, "HSE06": -149.7}, {"member": "1 × (H⁺ taken off on the polarisation's positive face and H⁺ added on its negative one)", "note": "Some of its molecules are on no cation, and its levels depend on how those are turned, so they aren't compared.", "r²SCAN+rVV10": -248.8, "r²SCAN": -208.6, "PBEsol": -248.5, "LDA": -443.3, "one-shot HSE06": -124.5, "HSE06": -127.6}], "agreement": {"margin": 3.0, "all methods": {"on_each_member's_sign": {"agree": 2, "disagree": 0}, "on_each_pair's_order": {"agree": 0, "disagree": 1}}, "r²SCAN against r²SCAN+rVV10": {"on_each_member's_sign": {"agree": 2, "disagree": 0}, "on_each_pair's_order": {"agree": 0, "disagree": 1}, "mean_difference": 35.9, "mean_absolute_difference_as_percent_of_the_mean_size": 14.6, "mean_absolute_difference_in_changes_between_members_as_percent_of_their_mean_size": 164.2}, "PBEsol against r²SCAN+rVV10": {"on_each_member's_sign": {"agree": 2, "disagree": 0}, "on_each_pair's_order": {"agree": 1, "disagree": 0}, "mean_difference": -0.65, "mean_absolute_difference_as_percent_of_the_mean_size": 0.4, "mean_absolute_difference_in_changes_between_members_as_percent_of_their_mean_size": 35.8}, "LDA against r²SCAN+rVV10": {"on_each_member's_sign": {"agree": 2, "disagree": 0}, "on_each_pair's_order": {"agree": 0, "disagree": 1}, "mean_difference": -204.0, "mean_absolute_difference_as_percent_of_the_mean_size": 82.8, "mean_absolute_difference_in_changes_between_members_as_percent_of_their_mean_size": 350.9}, "one-shot HSE06 against r²SCAN+rVV10": {"on_each_member's_sign": {"agree": 2, "disagree": 0}, "on_each_pair's_order": {"agree": 0, "disagree": 1}, "mean_difference": 111.0, "mean_absolute_difference_as_percent_of_the_mean_size": 45.2, "mean_absolute_difference_in_changes_between_members_as_percent_of_their_mean_size": 494.3}, "HSE06 against r²SCAN+rVV10": {"on_each_member's_sign": {"agree": 2, "disagree": 0}, "on_each_pair's_order": {"agree": 0, "disagree": 1}, "mean_difference": 108.0, "mean_absolute_difference_as_percent_of_the_mean_size": 43.7, "mean_absolute_difference_in_changes_between_members_as_percent_of_their_mean_size": 517.0}}}]}